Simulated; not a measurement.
{"formula": "Hf2Ta2C3", "space_group": "C2/m", "property": "relaxed structure and formation energy", "method": {"name": "r²SCAN", "program": "dft", "known_error": "On alloys and other crystals with few anions or none in our tests, it missed measured formation enthalpies by 0.05 eV per atom and volumes by 1.5% on average. Its competing phases and elements may have used any of our builds. Put on one zero, their energies agreed within 0.13 meV per atom in nine of ten, but about one magnetic run in fifty ended in another state."}, "notes": ["A learned potential took the relaxation's first steps, and DFT finished it. No distortion of lower symmetry was looked for, except any that an order of spins or orbitals brings, so the crystal may be unstable against one.", "The values with spin–orbit coupling rest on a further run, with no atom moved. All the others leave it out.", "The hull is built from a list of measured and predicted phases of these elements, in the same method. Most of those were relaxed by a learned potential and then loosely by DFT, which in a few left the potential's cell as it was.", "In our tests the cohesive energies of 22 transition metals missed by 0.4 eV per atom on average, and a compound carries its elements' errors in proportion.", "The states at the Fermi level are averaged over about 0.1 eV.", "A label such as C1 counts that element's sites, in the structure's order.", "The formation energy is relative to hcp Hf, bcc Ta and graphite."], "structure": {"cell": {"a": 10.53, "b": 3.179, "c": 5.574, "beta": 98.57}, "sites": [["Hf", "4i", 0.1294, 0, 0.3758], ["Ta", "4i", 0.3728, 0, 0.1031], ["C", "2a", 0, 0, 0], ["C", "4i", 0.251, 0, 0.7554]], "relaxed_in": "r²SCAN", "before_relaxation": {"source": "a calculated one from the Alexandria database", "space_group": "C2/m", "cell": {"a": 10.584, "b": 3.194, "c": 5.585, "beta": 98.66}, "sites": [["Hf", "4i", 0.13, 0, 0.3748], ["Ta", "4i", 0.3729, 0, 0.104], ["C", "2a", 0, 0, 0], ["C", "4i", 0.2504, 0, 0.7553]]}}, "values": {"formation_energy_eV_per_atom": -0.857, "energy_above_hull_meV_per_atom": 63, "cohesive_energy_eV_per_atom": 8.21, "band_gap_eV": 0.0, "states_at_fermi_level_per_eV_per_atom": 0.27, "unenhanced_sommerfeld_coefficient_mJ_per_K2_per_mol_of_atoms": 0.65, "density_g_per_cm3": 13.59, "volume_Å3_per_atom": 13.18, "magnetic_order": "none", "formation_energy_with_spin_orbit_eV_per_atom": -0.86, "band_gap_with_spin_orbit_eV": 0.0, "states_at_fermi_level_with_spin_orbit_per_eV_per_atom": 0.24, "dimensions_of_bonding": 3, "is_polar": false, "nearest_neighbours_Å": {"Ta–C": 2.16, "Hf–C": 2.22}, "neighbours": {"Hf": "4 C (2 at 2.22, 1 at 2.31 and 1 at 2.32 Å), 7 Ta at 3.10 to 3.31 Å and 5 Hf (2 at 3.14, 2 at 3.18 and 1 at 3.23 Å)", "Ta": "5 C (1 at 2.16, 2 at 2.21 and 2 at 2.27 Å), 5 Ta (1 at 3.07, 2 at 3.11 and 2 at 3.18 Å) and 7 Hf at 3.10 to 3.31 Å", "C1": "4 Ta at 2.21 Å and 2 Hf at 2.32 Å", "C2": "3 Ta (1 at 2.16 and 2 at 2.27 Å) and 3 Hf (2 at 2.22 and 1 at 2.31 Å)"}, "lowest_mixture_of_other_formulas": [{"formula": "HfC", "space_group": "Fm-3m", "share_of_atoms": 0.571, "formation_energy_eV_per_atom": -1.086, "structure_is_from": "the Materials Project"}, {"formula": "Ta2C", "space_group": "P-3m1", "share_of_atoms": 0.429, "formation_energy_eV_per_atom": -0.698, "structure_is_from": "the Materials Project"}], "energy_above_that_mixture_meV_per_atom": 63}, "notes_on_the_results": {"notes": ["Through its 4 C, Hf shares edges with 2 Hf and 3 Ta, and corners with 3 Hf (Hf–C–Hf 92 to 180°) and 7 Ta. Through its 5 C, Ta shares edges with 3 Hf and 5 Ta, and corners with 7 Hf and 2 Ta (Ta–C–Ta 180°).", "Another structure of this formula, one from Alexandria in space group C2/m too but with its atoms arranged differently, lies 24 meV per atom below the crystal. That structure has a formation energy of −0.881 eV per atom and 13.3 Å³ per atom, and is listed with 7 atoms in its primitive cell. On its own mesh of k-points, that structure's gap is zero in r²SCAN.", "No lower state came from starting with parallel spins.", "Its electrons could fill whole bands, but these overlap the next by at least 0.74 eV."]}, "run_times": {"relaxation_and_ground_state": ["The learned potential PET-MAD, first guess at the structure, which DFT may not use (7 atoms): 9 s on 4 vCPUs (Intel Xeon).", "r²SCAN single point, 4 runs (7 atoms): from 10 s (384 k-points, light settings) to 19 s (384 k-points, spin-polarised, light settings) on 4 vCPUs (AMD EPYC), summing to 57 s.", "r²SCAN single point (7 atoms, 1,024 k-points): 11 s on 16 vCPUs (AMD EPYC).", "r²SCAN relaxation, 2 runs (7 atoms): 13 s (432 k-points, 7 steps) and 16 s (1,024 k-points, 4 steps) on 16 vCPUs (AMD EPYC).", "r²SCAN single point with band energies (7 atoms, 540 k-points, bands at 732 k-points): 13 s on 16 vCPUs (AMD EPYC).", "r²SCAN single point with density of states (7 atoms, 225 k-points, 1,800-point k-mesh for the density of states): 12 s on 16 vCPUs (AMD EPYC).", "r²SCAN+SOC single point with density of states (7 atoms, 225 k-points, 1,800-point k-mesh for the density of states): 31 s on 16 vCPUs (AMD EPYC).", "Together these used 30 vCPU-minutes."]}}